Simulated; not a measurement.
{"formula": "BaPr2NiO5", "space_group": "Immm", "property": "Raman spectrum", "method": {"name": "harmonic modes at Γ, from force constants by displacements in r²SCAN+U, and Raman tensors by perturbation theory in PBEsol, with Placzek's formula for a powder's areas at 532 nm and 300 K, off resonance", "program": "Our DFT code, with our own scripts for the modes, their symmetries and their areas", "known_error": "In our tests on 11 magnets with a gap, ten of them with a U, half of 62 measured Raman lines were met within 1.2%, and nine in ten within 3.8%."}, "notes": ["Strongest means of largest area. Widths aren't calculated, and a narrow line may stand taller.", "At third order our DFT code takes a magnet only in a GGA without a U, whose gap is usually far too narrow, and the response may then be several times too large. So the lines' areas, the permittivity and any longitudinal frequency are unsettled, and nothing that rests on them counts as a value.", "Only a few kinds of bond are examined in naming a mode's motion, so it may also stretch others.", "The magnetic order has less symmetry than the atoms, and the modes are averaged over its domains, so any splitting that it causes is left out.", "Scattering by magnons is left out.", "Our tests of these vibrations against measurement had no crystal with a partly filled 4f shell in the core.", "The remaining notes are on the crystal's structure and ground state.", "Pr is calculated as trivalent, with its 4f electrons held in the core, so their moment and levels are left out. Its PAW file is pslibrary's, regenerated with an added f projector that was set by agreement with VASP.", "Pr's filled 4f level can really lie above the anions' bands, and narrow the gap greatly.", "In our tests on oxides of divalent Mn or Ni, the gap in r²SCAN with a U was mostly too narrow, by up to 1.8 eV.", "r²SCAN+U can choose the wrong magnetic order, or give one to a crystal that really has none."], "caution": "Some of these results are doubtful; see the notes after them.", "structure": {"cell": {"a": 3.854, "b": 5.985, "c": 11.832}, "sites": [["Ba", "2a", 0, 0, 0], ["Pr", "4j", 0.5, 0, 0.2976], ["Ni", "2c", 0.5, 0.5, 0], ["O", "2d", 0.5, 0, 0.5], ["O", "8l", 0, 0.2418, 0.3571]], "relaxed_in": "r²SCAN+U (U = 2.4 eV on Ni)", "starting_structure": "a measured one from the Crystallography Open Database"}, "values": {"lines_allowed_by_symmetry": 9, "strongest_line_cm-1": null, "strongest_line_percent_of_area": null, "strongest_line_efficiency_1e-9_per_cm_per_sr": null, "total_efficiency_1e-9_per_cm_per_sr": null, "lines": [{"frequency_cm-1": 127, "symmetry": "B2g", "area_percent_of_strongest": null, "kinetic_energy_and_motion": "Pr 98%"}, {"frequency_cm-1": 175, "symmetry": "B3g", "area_percent_of_strongest": null, "kinetic_energy_and_motion": "O 95%"}, {"frequency_cm-1": 181, "symmetry": "Ag", "area_percent_of_strongest": null, "kinetic_energy_and_motion": "Pr 99%"}, {"frequency_cm-1": 212, "symmetry": "B3g", "area_percent_of_strongest": null, "kinetic_energy_and_motion": "Pr 94%"}, {"frequency_cm-1": 287, "symmetry": "B2g", "area_percent_of_strongest": null, "kinetic_energy_and_motion": "O 98%"}, {"frequency_cm-1": 320, "symmetry": "B1g", "area_percent_of_strongest": null, "kinetic_energy_and_motion": "O 100%"}, {"frequency_cm-1": 376, "symmetry": "B3g", "area_percent_of_strongest": null, "kinetic_energy_and_motion": "O 99%; stretches Ni–O"}, {"frequency_cm-1": 413, "symmetry": "Ag", "area_percent_of_strongest": null, "kinetic_energy_and_motion": "O 99%"}, {"frequency_cm-1": 477, "symmetry": "Ag", "area_percent_of_strongest": null, "kinetic_energy_and_motion": "O 100%; stretches Ni–O"}], "optical_modes_by_where_symmetry_allows_them": {"Raman": "3Ag + B1g + 2B2g + 3B3g", "infrared": "5B1u + 5B2u + 4B3u", "neither Raman nor infrared": "Au"}, "mean_electronic_permittivity_in_PBEsol": null}, "ground_state": {"method": "r²SCAN+U", "program": "our DFT code", "energy_above_hull_meV_per_atom": 0, "magnetic_order_without_4f_moments": "antiferromagnetic"}, "notes_on_the_results": {"notes": ["By the unsettled areas, the line of largest area, at 477 cm⁻¹ and of symmetry Ag, has an efficiency of 1042 × 10⁻⁹ per cm and steradian, and 41% of the area of all the lines. Together, they have 2550 × 10⁻⁹ per cm and steradian.", "The line at 376 cm⁻¹ is 94% as strong as the strongest, so a small error could make them change places.", "In the vibration at 477 cm⁻¹, with the largest move of an atom taken as 0.1 Å, the first-order changes of length include 0.00 to +0.10 Å for Ni–O (1.93 to 2.23 Å long, and changing most at 2.23) and −0.10 to +0.02 Å for Pr–O (2.39 to 2.51 Å long, and changing most at 2.40).", "For the three strongest lines by the unsettled areas, the sites with at least 15% of the kinetic energy are: O2 (100%) in the Ag line at 477 cm⁻¹; O2 (99%) in the B3g line at 376 cm⁻¹; O2 (98%) in the B2g line at 287 cm⁻¹. An element's sites are numbered in the structure's order.", "With a least direct gap of only 0.81 eV in PBEsol, the Raman strengths are rough, and in our test a gap of 1.2 eV gave ZnO the wrong strongest line. They grow fast as a gap narrows, so any error in the gap shows in them, and a laser of 2.33 eV that is near the real gap, or above it, gives other strengths, by resonance.", "The lowest frequency is too near zero to tell whether the crystal would distort, since for such a vibration a real one under 20 cm⁻¹ can't be told from an imaginary one.", "In its harmonic spectrum, by frozen waves, a mode at Γ or on the zone's boundary is too soft, beside the calculation's noise, to be sure of its frequency or that it's real."]}, "run_times": {"this_property": ["Our DFT code, r²SCAN+U finite-difference Γ-point phonons with their ground state (18 atoms, 63 k-points, spin-polarised): 18 min on 16 vCPUs (AMD EPYC).", "Our DFT code, PBEsol single point (18 atoms, 32 k-points, spin-polarised): 16 s on 4 vCPUs (Intel Xeon).", "Our DFT code, PBEsol single point (18 atoms, 160 k-points, spin-polarised): 24 s on 16 vCPUs (Intel Xeon).", "Our DFT code, PBEsol DFPT Raman tensors and χ⁽²⁾ with their ground state (18 atoms, 4×4×4 k-mesh, 6×6×6 k-mesh for the field's response in a reduced basis, spin-polarised): 44 min on 16 vCPUs (Intel Xeon).", "Our DFT code, PBEsol single point with band energies, 2 runs (18 atoms, 160 k-points, spin-polarised): 31 s (bands at 58 k-points) and 33 s (bands at 151 k-points) on 16 vCPUs (Intel Xeon).", "Together these used 17 vCPU-hours."]}}